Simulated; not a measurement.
{"formula": "CaAsN", "space_group": "P2_1/m", "property": "plasma frequency and Fermi velocity", "method": {"name": "r²SCAN", "program": "The DFT code and BoltzTraP2 26.3.1", "known_error": "In our tests on 28 metals, its plasma frequencies missed the measured ones by 13% in the median and were mostly too high, most of all in the magnets Fe and FeSn, at 1.7 and 2.6 times the measured."}, "caution": "Some of these results are doubtful; see the notes after them.", "values": {"plasma_frequency_eV": null, "rms_fermi_velocity_1e5_m_per_s": null, "resistivity_times_mean_free_path_1e-16_ohm_m2": null}, "structure": {"cell": {"a": 5.061, "b": 3.932, "c": 5.582, "beta": 97.69}, "sites": [["Ca", "2e", 0.2294, 0.25, 0.3848], ["As", "2e", 0.6712, 0.25, 0.0547], ["N", "2e", 0.7361, 0.25, 0.3788]], "relaxed_in": "r²SCAN", "starting_structure": "a calculated one from the Alexandria database"}, "ground_state": {"method": "r²SCAN", "program": "dft", "energy_above_hull_meV_per_atom": 68, "magnetic_order": "none"}, "notes_on_the_results": {"notes": ["The sums over the Fermi surface are at 300 K, without spin–orbit coupling. The plasma frequency is Drude's, unscreened. All electrons are taken to have one mean free path λ, which isn't calculated. Correlations that make electrons heavier are left out. The figures below failed a check, so they are only a guide, and aren't given as values.", "The plasma frequency is 1.06 eV along a, 0.80 along b and 0.30 normal to the ab plane, with a root mean square of 0.79. The root-mean-square velocity is 4.77 × 10⁵ m/s. On their own k-mesh, these sums have 0.019 states per eV and atom at the Fermi level.", "The resistivity times λ is 226 × 10⁻¹⁶ Ω m² along a, 391 along b and 2000 normal to the ab plane, with a harmonic mean of 401. A product of over 999 isn't given as a value, since it is only rough, and the k-mesh's noise can make it far too low.", "With under 0.02 states per eV and atom at the Fermi level the sums are unsure, since the k-meshes may miss or misjudge such small pockets of carriers.", "These figures aren't settled: between the two densest k-meshes that were used, the lowest, the middle and the highest plasma frequency differ by 0.00, 0.04 and 0.08 eV, and their root mean square by 6%.", "These figures fail our check of the slopes at some points, where the interpolated ones are about 8% too shallow.", "The remaining notes are on the crystal's structure and ground state.", "The ground state's bands, in r²SCAN, touch or overlap only slightly, and that functional can close a real gap."]}, "run_times": {"this_property": ["r²SCAN single point with band energies (6 atoms, 392 k-points, bands at 185 k-points): 19 s on 4 vCPUs (AMD EPYC).", "r²SCAN single point with band energies, 12 runs (6 atoms, 392 k-points): from 7 s (bands at 320 k-points) to 18 s (bands at 2,550 k-points) on 16 vCPUs (AMD EPYC), summing to 2.4 min.", "BoltzTraP2, band interpolation and Boltzmann transport, 3 runs (6 atoms): from 2 s (2 bands, 185 irreducible k-points) to 10 s (3 bands, 1,335 irreducible k-points) on 4 vCPUs (AMD EPYC), summing to 15 s.", "BoltzTraP2, band interpolation and Boltzmann transport, 2 runs (6 atoms, 3 bands): 41 s (3,600 irreducible k-points) and 4.9 min (10,200 irreducible k-points) on 32 vCPUs (AMD EPYC).", "Together these used 3.7 vCPU-hours."]}}